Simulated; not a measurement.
{"property": "capture of carriers at a defect's level", "host": "wurtzite AlN", "formula": "AlN", "space_group": "P6_3mc", "defect": "Li on a site of Al next to Li on a site of Al", "symbol": "Li_Al–Li_Al", "level": "(0/-1)", "series": ["Capture at the levels of Li_Al–Li_Al in wurtzite AlN", "Capture at the (0/-1) level of Li_Al in wurtzite AlN, alone and with a neighbouring defect"], "method": "Every value is calculated by DFT, and not measured, in our plane-wave PAW DFT code. Each is under its method's name: the screened hybrid HSE06; DD-r²SCAN, which is r²SCAN with a share of 1/ε∞ = 0.236 of unscreened exact exchange; the middle-range hybrid HISS; or plain r²SCAN, whose gap is too narrow. The cell has 160 sites, on r²SCAN's lattice, with one mean-value k-point and smooth cutoffs centred on 480 eV (HSE06 and HISS) and 510 eV (DD-r²SCAN and r²SCAN). Each charge's start came from a search of many sites, shapes and spins in r²SCAN and HSE06, on an earlier build. HSE06 relaxed those starts. To find two states that a downhill path joins, one charge's structure is then given the other charge and relaxed. Each method relaxed both states at those spins, and followed each along the line through the minima, with closed shells kept unpolarised. Lower electronic states were searched for at both minima's structures, and not at the other points. The points take a looser SCF tolerance than the default, which moved a test's energy by under 0.2 meV. Where the carrier leaves its orbital on the defect, the difference of the two curves is extended as a straight line. Levels have Kumagai and Oba's correction (Phys. Rev. B 89, 195205), and count from that method's own band edges. The ions beyond the cell are added, as a second vibration that a point charge displaces, to the relaxation energies, Huang–Rhys factors, light, barriers and cross-sections. Cross-sections follow Alkauskas, Yan and Van de Walle (Phys. Rev. B 90, 075202), on each method's anharmonic curves. All take HSE06's electron–phonon coupling with the bands within 26 meV of the edge, uncorrected for the cell's charge, and a point charge's Sommerfeld factor at HSE06's harmonic mean mass. That analysis is by our own code. There is no spin–orbit coupling, dispersion term, vibrational entropy or narrowing of the gap by vibrations.", "lab_check": {"result": "This kind missed most of the marks that were set before it was compared with measurements. Only its levels passed. The figures are HSE06's, mostly for Si, Ge and GaN, and no gate oxide or silicon nitride was checked.", "levels": "Passed in HSE06 and DD-r²SCAN, and missed in the other two. 55 of 57 were found, and missed by 0.13 eV on average (10% of the gap), and by up to 0.67. DD-r²SCAN's missed by 0.13, HISS's by 0.18 and r²SCAN's by 0.28. Differences within a host missed by 0.14 eV, which is 90% of their mean size, though those over 0.2 eV had the right sign in 93% of pairs. The only three in oxides (Ga₂O₃ and ZnO) were all about 0.4 eV too shallow (34 to 71% of their depth). HSE06's gaps of GaN and AlN are 8% too narrow, and the other hybrids' 5 to 16% too wide. Oxides' gaps may be further off.", "relaxation_energies": "Missed. 20 were too large by 0.17 eV on average (53% of the measured mean), as an offset and not a factor, and the other hybrids' were larger still. In GaN about 0.07 eV of that comes from how the measured ones are defined. Changes within a host were good to 28%, and those over 0.1 eV had the right sign in 96% of pairs. Ten phonon energies were 37% too low, largely as they leave out the ions beyond the cell.", "light": "Missed. All 16 energies were too low, by 0.45 eV on average (17%; DD-r²SCAN's missed by 12% and HISS's by 11%) and by up to 1.3 in ZnO, though changes over 0.2 eV within a host all had the right sign. Ten widths in GaN were within 11% on average, but their order was unreliable.", "cross_sections": "Missed badly. 30 of 44 got a value. The 16 that release under three times their relaxation energy were off by a median factor of 10, and by up to 10⁵. The other 14 were off by a median factor of about 6,000, and by up to 10¹⁰ or more, nearly all too low, as were all 7 at attractive centres.", "barriers": "Missed. The cross-sections' own had a value for only 11, which missed by 0.02 eV on average, or as much as their size. Of the 16 classical barriers on the curves, 8 were under 0.1 eV, and the rest were 0.12 to 2.3 eV. So a high barrier or a small cross-section here doesn't show that the real capture is slow."}, "known_error": "A random sample, of 69 levels of 25 defects, was repeated in HSE06 in a cell about twice as large, at one k-point. In gaps over 2 eV the levels moved by 0.3% of the gap on average, the relaxation energies by 1.5% of their mean and the barriers by 5% of theirs. In narrower gaps those were 1.3%, 7% and 27%, the last mostly in a few cases. Cross-sections typically moved under twofold, but at worst by over 10⁵ (in Ge). By the later, fuller set of those repeats, about one in nine distances between the minima, and one in seven Huang–Rhys factors, moved by 10% or more. Searching 26 crossings in all coordinates changed their barriers by about 20% of their mean, and lowered 5 by over 0.1 eV. In a small cell, VASP's HSE06 repeated 172 sums of the two relaxation energies to 0.3% of their mean in the wider gaps, and to 0.5% in the narrower. In one more it ended in another electronic state, and was 55% higher. A barrier that rests on an extended curve is rough. Searching 61 defects again, with three times the random moves, found a lower state at 7 of their 183 stable charges (4%).", "definitions": "Q is the mass-weighted distance along the straight line from the higher charge's minimum (x = 0) to the lower's (x = 1). A charge's relaxation energy is its energy at the other's structure above its own minimum. Its phonon energy is from the cell's curvature along Q about that minimum, and its Huang–Rhys factor counts the phonons in its relaxation. A barrier on the curves is the least classical energy at which the two states meet, with the carrier at its band's edge. Tunnelling or a crossing off the line can make a real activation energy far lower, and a repulsive centre's field adds to it. Marcus's is (released − λ)²/4λ, for the mean relaxation energy λ, where the two are within twofold. A capture is inverted if it releases more than the final charge's relaxation energy. Light's energies are vertical ones, between the level and that band's edge. They're given where they lie in the gap and both charges keep the carrier on the defect, and don't show that it glows. A width is at half height, for a Gaussian. It takes one vibration along the line for all those in the cell, and so is narrower than they would give wherever soft and stiff ones both take part. A cross-section is for direct capture by many phonons alone, into one final structure, and is the coefficient over √(3kT/m), with the density-of-states mass. It leaves out capture through excited or hydrogen-like states, other vibrations, Auger capture and light, so a real one can be far larger. The carrier is taken to be in its band, though many oxides trap holes by themselves. A host's atom between the sites, with an empty site beside it, has sometimes just swung aside by about 1 Å, with its bonds whole. A small v is a vacancy.", "notes_with_values_in_HSE06_unless_they_name_another_method": ["Some of these results are doubtful; see the notes after them."], "band_gap_eV": {"HSE06": 5.59, "DD-r²SCAN": 6.65, "HISS": 6.62, "r²SCAN": 4.91}, "level_above_valence_band_eV": {"HSE06": 1.64, "DD-r²SCAN": 2.0, "HISS": 2.01, "r²SCAN": 1.03}, "distance_between_the_minima_u½Å": {"HSE06": 1.55, "DD-r²SCAN": 1.53, "HISS": 1.53, "r²SCAN": 1.48}, "longest_move_of_an_atom_Å": {"HSE06": 0.19, "DD-r²SCAN": 0.19, "HISS": 0.18, "r²SCAN": 0.2}, "part_of_each_relaxation_energy_from_ions_beyond_the_cell_eV": 0.2, "states": [{"charge": 0, "net_spin_μB": 0, "structure_in_HSE06": "One N lies between the sites, with 1 N at 1.26 Å, 2 Al at 2.03 to 2.04 Å and 1 Li at 2.21 Å. One N lies between the sites, with 1 N at 1.26 Å, 2 Al at 2.03 Å and 1 Li at 2.06 Å. One Li lies 0.51 Å from a 4-fold site of Al, with 4 N at 1.84 to 2.21 Å. One Li lies on a 4-fold site of Al, with 3 N at 1.92 to 1.95 Å. A 4-fold site of N is empty, 1.06 Å from the N, 2.25 Å from the N and 2.37 Å from the Li. A 4-fold site of N is empty, 2.25 Å from the N, 1.06 Å from the N and 1.97 Å from the Li. The two empty sites are 3.11 Å apart.", "relaxation_energy_eV": {"HSE06": 1.06, "DD-r²SCAN": 1.14, "HISS": 1.25, "r²SCAN": 0.73}, "phonon_energy_meV": {"HSE06": 59, "DD-r²SCAN": 63, "HISS": 65, "r²SCAN": 53}, "Huang_Rhys_factor": {"HSE06": 16.0, "DD-r²SCAN": 17.0, "HISS": 18.0, "r²SCAN": 12.0}}, {"charge": -1, "net_spin_μB": 1, "structure_in_HSE06": "One Li lies 0.38 Å from a 4-fold site of Al, with 4 N at 1.88 to 2.04 Å. One Li lies on a 4-fold site of Al, with 3 N at 1.93 to 1.96 Å. Those two atoms are 3.18 Å apart. Of the host's other atoms, these have drawn together: N–N from 3.11 to 1.39 Å. Of the host's other atoms, these have drawn apart: Al–N from 1.89 to 3.08 Å.", "relaxation_energy_eV": {"HSE06": 1.16, "DD-r²SCAN": 1.22, "HISS": 1.29, "r²SCAN": 1.0}, "phonon_energy_meV": {"HSE06": 57, "DD-r²SCAN": 59, "HISS": 62, "r²SCAN": 54}, "Huang_Rhys_factor": {"HSE06": 19.0, "DD-r²SCAN": 19.0, "HISS": 19.0, "r²SCAN": 17.0}}], "electron_capture": {"reaction": "Li_Al–Li_Al(0) + e⁻ → Li_Al–Li_Al(-1)", "centre": "neutral", "energy_released_eV": {"HSE06": 3.95, "DD-r²SCAN": 4.65, "HISS": 4.61, "r²SCAN": 3.88}, "barrier_rests_on_an_extended_curve_in": "DD-r²SCAN, HISS and r²SCAN", "barrier_on_the_curves_eV": {"DD-r²SCAN": "over 2.5", "HISS": "over 2.5", "r²SCAN": "over 2.5"}, "Marcus's_barrier_eV": {"HSE06": 1.82, "DD-r²SCAN": "over 2.5", "HISS": 2.2, "r²SCAN": "over 2.5"}, "emitted_light_eV": {"HSE06": 2.79, "DD-r²SCAN": 3.43, "HISS": 3.32, "r²SCAN": 2.87}, "its_width_at_0_K_eV": {"HSE06": 0.66, "DD-r²SCAN": 0.69, "HISS": 0.71, "r²SCAN": 0.63}, "absorbed_light_that_frees_the_carrier_eV": {"HSE06": 5.01, "DD-r²SCAN": 5.79, "HISS": 5.86, "r²SCAN": 4.61}, "doubts_on_the_cross_section": "In HSE06 the capture releases over three times its relaxation energy, where one vibration gives far too little, and other routes usually take over.", "direct_multiphonon_cross_section_at_300_K_cm²": {"HSE06": "under 1e-24", "DD-r²SCAN": "under 1e-24", "HISS": "under 1e-24", "r²SCAN": "under 1e-24"}, "in_HSE06": {"coupling_eV_per_u½Å": 0.026, "coupling_taken_at": "Li_Al–Li_Al(-1)", "Sommerfeld_factor_at_300_K": 1.0}}, "hole_capture": {"reaction": "Li_Al–Li_Al(-1) + h⁺ → Li_Al–Li_Al(0)", "centre": "attractive", "energy_released_eV": {"HSE06": 1.64, "DD-r²SCAN": 2.0, "HISS": 2.01, "r²SCAN": 1.03}, "barrier_rests_on_an_extended_curve_in": "DD-r²SCAN", "barrier_on_the_curves_eV": {"r²SCAN": 0.06}, "Marcus's_barrier_eV": {"HSE06": 0.06, "DD-r²SCAN": 0.14, "HISS": 0.11, "r²SCAN": 0.01}, "emitted_light_eV": {"HSE06": 0.58, "DD-r²SCAN": 0.86, "HISS": 0.76, "r²SCAN": 0.3}, "its_width_at_0_K_eV": {"DD-r²SCAN": 0.6}, "absorbed_light_that_frees_the_carrier_eV": {"HSE06": 2.8, "DD-r²SCAN": 3.22, "HISS": 3.3, "r²SCAN": 2.03}, "doubts_on_the_cross_section": "An attractive centre often captures much faster through its hydrogen-like states.", "direct_multiphonon_cross_section_at_300_K_cm²": {"HSE06": 2.3e-15, "DD-r²SCAN": 2.7e-16, "HISS": 1.2e-15, "r²SCAN": 8.6e-15}, "its_range_among_the_hybrids_in_decades": 0.9, "in_HSE06": {"coupling_eV_per_u½Å": 0.014, "coupling_taken_at": "Li_Al–Li_Al(0)", "Sommerfeld_factor_at_300_K": 16.0, "coefficient_at_300_K_cm³_per_s": 2.1e-08, "cross_section_cm²": {"150 K": 3.7e-15, "450 K": 2e-15}, "its_activation_energy_near_300_K_eV": -0.01}}, "agreement_between_methods": {"the_level_lies": {"in the gap's lower half": "HSE06, DD-r²SCAN, HISS and r²SCAN"}, "the_lower_barrier_on_the_curves_is": {"the hole's": "HSE06, DD-r²SCAN, HISS and r²SCAN"}, "the_electron's_capture_is": {"inverted": "HSE06, DD-r²SCAN, HISS and r²SCAN"}, "the_hole's_capture_is": {"inverted": "HSE06, DD-r²SCAN, HISS and r²SCAN"}, "range_of_λ_among_the_hybrids_as_percent_of_its_mean": 13}, "atoms_in_HSE06": {"orbital_that_takes_the_carrier": "By Löwdin's projections at x = 0.5 and one k-point, which can make like atoms differ, it has 38% on N1 (mostly p) and 37% on N2 (mostly p), and 2% on the half of the atoms that is furthest from the defect.", "bonds_and_near_distances_that_change_most_Å_from_0_to_-1": ["N2–Li1 2.212 → 2.035", "N2–N1 1.263 → 1.394", "N1–Li1 2.058 → 1.948", "N2–Al1 2.030 → 1.935", "Al4–N2 2.037 → 1.944", "N1–Al3 2.033 → 1.952"], "columns": "atom | place at x = 0, in Å from the defect's middle | move to x = 1, in Å | moments at x = 0 and 1, in μB | Bader charges likewise", "nearest_atoms": ["Li1 | 0.71 -0.78 0.68 | -0.14 -0.12 -0.03 | 0.00 0.03 | 0.86 0.86", "Li2 | 2.05 1.97 0.56 | -0.05 -0.04 -0.01 | 0.00 0.01 | 0.86 0.87", "N1 | -0.56 0.35 -0.48 | 0.07 -0.01 0.07 | 0.00 0.40 | -0.93 -1.25", "N2 | -1.18 -0.75 -0.47 | 0.00 -0.12 0.07 | 0.00 0.35 | -0.92 -1.31", "N3 | 1.95 -1.82 -0.21 | 0.01 -0.01 0.01 | 0.00 0.01 | -2.45 -2.45", "N4 | 0.26 -0.84 2.49 | 0.01 -0.01 0.03 | 0.00 0.01 | -2.45 -2.45", "N5 | 1.80 3.73 -0.17 | 0.00 -0.01 0.00 | 0.00 0.00 | -2.45 -2.45", "N6 | 3.43 0.86 -0.17 | 0.01 0.00 0.00 | 0.00 0.00 | -2.45 -2.45", "N7 | 1.79 1.83 2.49 | 0.01 0.01 0.01 | 0.00 0.00 | -2.45 -2.45", "Al1 | -2.96 -0.66 0.49 | 0.06 -0.02 -0.03 | 0.00 0.02 | 2.46 2.47", "Al2 | 0.27 0.87 -2.26 | -0.04 -0.02 0.11 | 0.00 0.02 | 2.47 2.47", "Al3 | -1.48 1.88 0.50 | 0.05 -0.07 -0.03 | 0.00 0.02 | 2.46 2.47", "Al4 | -1.21 -1.68 -2.28 | -0.02 0.03 0.10 | 0.00 0.02 | 2.47 2.47", "Al5 | -1.26 -3.90 0.56 | 0.01 0.09 -0.03 | 0.00 0.02 | 2.42 2.42"]}, "curves_in_HSE06": {"columns": "x | Q in u½Å | the cell's energy in eV above its own minimum, of Li_Al–Li_Al(0) | of Li_Al–Li_Al(-1). Brackets mark a point that the curve leaves out, as one charge's electrons are changing their state there or before it, and a dash one that wasn't obtained.", "points": ["-1.45 | -2.25 | 2.628 | (5.949)", "-1.10 | -1.70 | 1.421 | 4.331", "-0.74 | -1.15 | 0.619 | 2.976", "-0.38 | -0.59 | 0.155 | 1.852", "0.00 | 0.00 | 0.000 | 0.960", "0.25 | 0.39 | 0.061 | 0.535", "0.50 | 0.78 | 0.237 | 0.236", "0.75 | 1.16 | 0.511 | 0.058", "1.00 | 1.55 | 0.861 | 0.000", "1.39 | 2.15 | 1.479 | 0.136", "1.81 | 2.81 | (2.173) | 0.593", "2.26 | 3.50 | (2.847) | 1.378", "2.77 | 4.29 | – | 2.272"]}, "host_crystal": {"primitive_cell_Å": ["3.1071 0.0000 0.0000", "-1.5536 2.6908 0.0000", "0.0000 0.0000 4.9789"], "supercell_matrix": [[-4, 0, 0], [1, -2, 2], [2, 5, 0]], "nearest_image_Å": 12.4, "means_over_directions_in_r²SCAN": {"optical_permittivity": 4.24, "static_permittivity": 8.23, "mean_longitudinal_optical_phonon_meV": 113}, "masses_of_one_band_and_valley_in_HSE06": {"electron": {"density_of_states": 0.3, "harmonic_mean": 0.3}, "hole": {"density_of_states": 1.6, "harmonic_mean": 0.64}}}, "notes_on_the_results": {"notes_with_values_in_HSE06_unless_they_name_another_method": ["At the other charge's structure Li_Al–Li_Al(0) has a lower electronic state than the one whose values are given: by 0.06 eV in DD-r²SCAN (net spin 2 μB) and 0.10 eV in r²SCAN (net spin 0 μB).", "In the search for starts Li_Al–Li_Al(-1) had another spin within 0.1 eV, so its spin is undecided."]}, "run_times": ["HSE06 relaxation and search for lower electronic states in our DFT code, 3 runs (160 atoms): 18 to 24 s each on one H100.", "HSE06 in our DFT code: both charges' relaxations, the points of both curves, and the searches for lower electronic states (160 atoms): 162 s on one H100.", "HSE06 relaxation of the perfect supercell, and band edges in the primitive cell, in our DFT code (160 atoms): 16 s on one H200.", "HSE06 electron–phonon couplings with the band edges in our DFT code (160 atoms): 80 s on one H100.", "DD-r²SCAN in our DFT code: both charges' relaxations, the points of both curves, and the searches for lower electronic states (160 atoms): 231 s on one H100.", "DD-r²SCAN relaxation of the perfect supercell, and band edges in the primitive cell, in our DFT code (160 atoms): 17 s on one H200.", "HISS in our DFT code: both charges' relaxations, the points of both curves, and the searches for lower electronic states (160 atoms): 169 s on one H100.", "HISS relaxation of the perfect supercell, and band edges in the primitive cell, in our DFT code (160 atoms): 34 s on one H200.", "r²SCAN in our DFT code: both charges' relaxations, the points of both curves, and the searches for lower electronic states (160 atoms): 731 s on 32 vCPUs (AMD EPYC 9755).", "r²SCAN relaxation of the perfect supercell, and band edges in the primitive cell, in our DFT code (160 atoms): 12 s on one H200."]}